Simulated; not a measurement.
{"material": "amorphous Fe₇₃Co₁₅Ta₁₂", "nominal_atomic_percent": {"Co": 15.0, "Fe": 73.0, "Ta": 12.0}, "how_its_cells_were_made": "The learned potential PET-OMat-S 1.0 cooled 4 melts of about 100 atoms (starting temperature 1600 to 1900 K) at 13 to 130 K/ps, with its pressure corrected to DFT's, to 45% of their starting temperature, and then to 300 K in a few ps. VASP, in r²SCAN at one k-point, with collinear spin from a ferromagnetic start, then relaxed each glass's atoms and volume at 0 K. So fast a quench leaves more disorder than a real glass has, and the composition may really crystallise or unmix.", "cell": "Number 3 of 4. One cell's values scatter about the glass's.", "atoms_in_the_cell": {"Co": 14, "Fe": 71, "Ta": 12}, "structure": {"method": "A learned potential's quench, relaxed in r²SCAN by VASP.", "cubic_cell_side_angstrom": 10.693, "positions_angstrom": {"Co": [[0.06, 5.25, 4.58], [9.52, 8.84, 1.19], [3.97, 4.59, 7.13], [4.28, 10.01, 7.51], [3.56, 2.23, 10.4], [4.92, 3.72, 9.08], [9.5, 1.33, 9.38], [5.88, 3.06, 7.01], [7.25, 9.57, 0.83], [2.96, 8.54, 8.8], [1.81, 10.34, 7.43], [8.14, 9.21, 5.64], [9.82, 2.35, 7.17], [9.59, 0.63, 5.25]], "Fe": [[8.71, 9.47, 9.48], [7.2, 7.34, 10.21], [7.68, 3.08, 8.68], [6.64, 4.79, 10.41], [1.76, 3.46, 4.13], [2.63, 6.35, 7.77], [3.64, 7.26, 3.41], [0.38, 2.51, 0.47], [1.12, 7.58, 4.1], [3.27, 9.56, 3.18], [10.15, 10.58, 7.63], [7.41, 0.72, 10.19], [4.52, 6.46, 9.89], [4.46, 2.44, 2.28], [2.21, 3.5, 1.65], [10.0, 6.54, 2.57], [7.86, 0.77, 7.37], [6.11, 4.72, 5.45], [6.27, 9.46, 3.03], [3.19, 0.06, 9.51], [3.43, 2.01, 7.54], [8.93, 7.48, 7.7], [2.46, 5.66, 5.18], [7.83, 7.7, 2.39], [0.62, 8.22, 8.2], [6.71, 3.77, 2.04], [1.22, 10.2, 4.62], [2.65, 1.23, 3.45], [9.94, 7.31, 10.27], [7.86, 2.78, 5.85], [3.81, 2.87, 5.32], [10.28, 3.99, 2.51], [6.13, 6.99, 3.89], [0.24, 5.82, 8.57], [7.07, 7.03, 6.07], [8.48, 2.34, 3.32], [1.15, 7.67, 1.56], [0.93, 9.93, 2.19], [10.06, 3.11, 4.96], [8.43, 5.55, 1.12], [6.02, 2.49, 0.17], [9.96, 8.89, 3.6], [5.02, 7.68, 7.78], [0.5, 6.63, 6.38], [6.87, 9.29, 7.72], [5.93, 6.02, 1.67], [5.18, 8.14, 1.37], [8.62, 3.09, 0.44], [8.7, 5.39, 9.36], [5.59, 0.96, 6.2], [3.34, 0.24, 5.56], [2.18, 0.89, 0.98], [4.6, 6.49, 5.73], [1.63, 5.55, 2.8], [10.26, 3.64, 9.09], [5.28, 9.15, 9.75], [9.14, 4.97, 6.73], [3.03, 8.86, 0.6], [9.21, 7.05, 4.97], [9.45, 0.56, 0.87], [3.17, 6.16, 1.17], [1.22, 1.56, 5.89], [7.26, 0.49, 4.66], [6.87, 1.21, 2.05], [8.57, 10.5, 2.88], [4.46, 4.27, 0.7], [4.96, 0.63, 3.79], [10.51, 8.91, 5.98], [1.81, 6.99, 10.04], [6.14, 2.69, 4.18], [0.3, 5.18, 0.44]], "Ta": [[4.76, 0.16, 1.05], [5.39, 9.09, 5.37], [5.49, 1.12, 8.8], [1.26, 4.01, 6.85], [1.25, 1.71, 8.8], [0.75, 9.74, 10.21], [6.46, 5.54, 7.95], [8.03, 5.03, 3.86], [2.38, 4.36, 9.59], [0.22, 1.5, 3.01], [2.64, 8.32, 6.07], [4.33, 4.75, 3.4]]}}, "density": {"method": "The volume that VASP's r²SCAN gave after the learned potential's quench.", "known_error": "Against 31 measured amorphous metals it was 3% high on average, and its root-mean-square error in a change was 9%.", "g_per_cm3": 9.45}}